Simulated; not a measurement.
{"formula": "SrMn3(AsO4)3", "space_group": "Imma", "property": "Bader charges", "method": {"name": "r²SCAN+U (U = 1.7 eV on Mn), with Bader's analysis of the density", "program": "our DFT code", "known_error": "In our tests on over 100 crystals, our DFT code's and VASP's mean charges of an element differed by 0.01 e in the median, and by about 0.3 e at most, in perchlorates, where our DFT code's match a calculation with all the electrons."}, "notes": ["Sites are numbered by element in the order of the structure's list, and are given only where an element's atoms differ by 0.05 e or more.", "A Bader charge is not an oxidation state: in a salt it's usually smaller, and in an alloy it also counts how the atoms share the space.", "Our own script averages the atoms' charges, and gives any maximum of the density on a bond between two like atoms of a non-metal or metalloid to those atoms.", "The remaining notes are on the crystal's structure and ground state.", "In our tests on oxides of divalent Mn or Ni, the gap in r²SCAN with a U was mostly too narrow, by up to 1.8 eV.", "r²SCAN+U can choose the wrong magnetic order, or give one to a crystal that really has none."], "structure": {"cell": {"a": 10.529, "b": 14.228, "c": 6.817}, "sites": [["Sr", "4e", 0, 0.25, 0.4169], ["Mn", "4a", 0, 0, 0], ["Mn", "8g", 0.25, 0.6338, 0.25], ["As", "4e", 0, 0.25, 0.9313], ["As", "8g", 0.25, 0.0735, 0.25], ["O", "8h", 0, 0.1546, 0.0756], ["O", "8i", 0.1223, 0.25, 0.7681], ["O", "16j", 0.1348, 0.0098, 0.8054], ["O", "16j", 0.1983, 0.1375, 0.4392]], "relaxed_in": "r²SCAN+U (U = 1.7 eV on Mn)", "starting_structure": "a guess, made by putting other elements into another crystal's structure, and relaxing or resizing it with learned potentials"}, "values": {"mean_charges_e": {"Sr": 1.71, "Mn": 1.7, "As": 2.8, "O": -1.27}, "charges_of_unlike_sites_e": {"Mn1": 1.89, "Mn2": 1.61, "O1": -1.28, "O2": -1.32, "O3": -1.24, "O4": -1.27}, "mean_basin_volumes_Å3": {"Sr": 18.0, "Mn": 9.4, "As": 7.7, "O": 15.2}}, "ground_state": {"method": "r²SCAN+U", "program": "our DFT code", "energy_above_hull_meV_per_atom": 0, "magnetic_order": "antiferromagnetic"}, "run_times": {"this_property": ["Our DFT code, r²SCAN+U single point with Bader charges (76 atoms, 48 k-points, spin-polarised): 4.5 min on 16 vCPUs (Intel Xeon)."]}}